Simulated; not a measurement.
{"material": "amorphous Ta₆₅Ga₃₅ oxide", "family": "optical oxide films and glasses", "design": {"base": "Ta", "second": "Ga", "second_percent": 35, "third": null, "third_percent": 0, "fourth": null, "fourth_percent": 0}, "nominal_atomic_percent": {"Ga": 11.11, "O": 68.25, "Ta": 20.63}, "method": "One cell of this glass, which learned potentials quenched from the melt and DFT then relaxed. One cell's values scatter about the glass's. Springs kept the hot anions from pairing. So fast a quench leaves more disorder than a real glass has, and the composition may really crystallise or unmix. VASP then calculated the cells in r²SCAN+rVV10 at one k-point, without spin. A cell counts as relaxed if no force is over 0.15 eV/Å. A learned potential proposes how the ions follow a strain or a field, and directions in which it slides are pinned. That can leave one cell's modulus a fifth too high. The moduli are Voigt's averages, an upper bound. Neighbours are counted within 1.32 times the cation's usual distance to its three nearest anions, and their means are over the cations. The mean bond length averages each kind of bond's median. The formation energy is from the elements' crystals and molecules, whose runs had their own cutoff and k-meshes, with no correction. The electrons' responses are plain r²SCAN's. The spectrum is of independent electrons on a finer mesh, with the empty bands raised by HSE06's shift. Tauc's line is fitted where α is 30,000 to 200,000 per cm, and no gap is given where it ends well below the cells' lowest transitions. The index is at 633 nm, from ε∞ in a finite field, with that spectrum's dispersion.", "check_against_measurements": {"summary": "Against measurements on dense films and bulk glasses of oxides and oxynitrides, this method's mean error, and its root-mean-square error in a change, were: density 1% low and 5% (45 cases); Young's modulus 18% low and 21% (29 cases); index 1% high and 3% (34 cases); dielectric constant κ 3% low and 37% (76 cases); Tauc gap 13% low and 23% (31 cases, and 1 with no value). Over amorphous materials of all sorts, they were 1% high and 2% for 50 bond lengths, and 1% high and 13% for 53 coordination numbers. No formation energy or thermal conductivity was compared.", "properties": {"density": {"bar": "met", "least_change_taken_as_resolved": "12%"}, "Young's modulus": {"bar": "missed, with an error in a change of 21% (23% among films), against a bar of 11% and 64% for predicting no change", "least_change_taken_as_resolved": "26%"}, "refractive index": {"bar": "missed, with an error in a change of 4.1% among films, against a bar of 3.5% and 19% for predicting no change", "least_change_taken_as_resolved": "7%"}, "dielectric constant κ": {"bar": "missed, with an error in a change of 37% (45% among films), against a bar of 15% and 90% for predicting no change", "least_change_taken_as_resolved": "57%"}, "Tauc gap": {"bar": "missed, with an error in a change of 23%, against a bar of 9% and 39% for predicting no change", "least_change_taken_as_resolved": "26%"}, "mean bond length": {"bar": "missed, with an error in a change of 2.7% among films, against a bar of 2% and 22% for predicting no change", "least_change_taken_as_resolved": "4%"}, "mean coordination number": {"bar": "missed, with an error in a change of 13% (15% among films), against a bar of 10% and 69% for predicting no change", "least_change_taken_as_resolved": "17%"}}}, "atoms_in_the_cell": {"Ga": 11, "O": 69, "Ta": 21}, "density_g_per_cm3": 6.843, "youngs_modulus_gpa": 74.789, "mean_coordination": 5.031, "mean_bond_length_angstrom": 1.919, "formation_energy_ev_per_atom": -2.734, "bulk_modulus_gpa": 62.206, "shear_modulus_gpa": 28.773, "failures": [], "structure_from_the_learned_potential": {"cubic_cell_side_angstrom": 11.161, "positions_angstrom": {"Ga": [[10.951, 9.425, 9.329], [5.909, 6.24, 5.081], [6.661, 8.618, 3.909], [6.69, 0.228, 5.422], [8.166, 9.298, 1.349], [5.434, 1.396, 8.699], [8.932, 6.273, 3.878], [0.047, 2.455, 9.292], [7.442, 4.849, 9.358], [8.591, 9.668, 6.466], [10.82, 1.017, 3.646]], "O": [[6.174, 1.765, 4.558], [3.76, 10.241, 3.505], [7.624, 9.939, 4.74], [9.677, 3.551, 1.335], [9.277, 9.267, 8.481], [9.658, 1.936, 10.27], [0.236, 6.612, 7.217], [7.214, 1.168, 8.928], [1.948, 11.098, 1.364], [1.205, 2.144, 3.37], [0.503, 7.755, 9.544], [7.671, 4.927, 0.013], [1.817, 3.879, 1.768], [9.063, 4.537, 4.396], [8.079, 0.256, 6.675], [6.162, 4.362, 5.338], [5.051, 4.159, 1.028], [8.228, 2.625, 6.105], [1.162, 4.41, 5.455], [6.077, 6.812, 0.468], [7.547, 7.139, 4.75], [3.491, 1.754, 1.499], [7.053, 8.969, 7.359], [10.883, 1.29, 1.537], [5.369, 6.589, 6.848], [8.292, 8.378, 10.914], [10.178, 5.434, 10.139], [3.949, 7.028, 9.479], [4.593, 10.929, 8.74], [10.216, 9.039, 5.966], [1.974, 8.243, 5.101], [1.616, 5.614, 10.804], [5.531, 0.521, 1.571], [1.383, 8.062, 1.747], [5.888, 8.68, 9.539], [2.129, 5.678, 3.37], [8.525, 11.063, 0.999], [1.28, 2.285, 10.623], [0.418, 4.02, 8.329], [10.427, 1.414, 7.945], [9.761, 8.684, 2.015], [4.036, 3.626, 3.705], [5.005, 8.173, 4.711], [2.826, 2.624, 5.513], [3.907, 4.341, 6.768], [11.045, 10.065, 11.016], [4.758, 2.154, 10.192], [1.802, 1.994, 7.749], [11.011, 0.892, 5.486], [6.612, 8.93, 2.165], [7.226, 2.289, 0.561], [9.066, 1.768, 3.394], [5.192, 2.046, 7.031], [4.091, 9.496, 0.507], [2.396, 5.4, 8.19], [5.194, 10.47, 6.091], [7.015, 3.762, 2.752], [3.667, 8.68, 7.142], [3.503, 6.782, 1.071], [7.903, 6.502, 8.704], [0.164, 10.474, 3.257], [8.408, 3.625, 8.507], [2.453, 10.856, 5.872], [0.741, 10.283, 8.031], [8.301, 6.104, 2.131], [10.97, 6.001, 1.615], [5.586, 6.074, 3.227], [5.618, 4.709, 9.04], [10.59, 6.825, 4.322]], "Ta": [[9.047, 1.65, 0.816], [1.717, 6.132, 1.56], [6.378, 5.314, 1.775], [4.603, 7.736, 11.103], [0.242, 7.663, 5.714], [0.646, 5.956, 9.231], [9.474, 5.237, 0.748], [5.359, 2.305, 0.736], [5.186, 9.487, 7.808], [8.556, 1.896, 7.83], [1.034, 0.485, 6.825], [1.967, 3.801, 7.01], [3.832, 10.874, 1.761], [7.983, 3.069, 4.269], [1.514, 1.975, 1.255], [0.205, 9.53, 1.643], [3.52, 9.338, 5.247], [4.839, 2.994, 5.457], [7.791, 8.249, 9.173], [2.183, 3.781, 3.81], [4.401, 5.722, 8.136]]}}, "structure_relaxed_by_dft": {"cubic_cell_side_angstrom": 11.123, "positions_angstrom": {"Ga": [[10.932, 9.418, 9.299], [5.887, 6.224, 5.079], [6.605, 8.557, 3.84], [6.661, 0.193, 5.376], [8.153, 9.21, 1.314], [5.403, 1.396, 8.766], [8.904, 6.26, 3.836], [0.042, 2.456, 9.254], [7.424, 4.803, 9.303], [8.556, 9.588, 6.39], [10.736, 1.014, 3.641]], "O": [[6.074, 1.736, 4.571], [3.755, 10.17, 3.491], [7.587, 9.882, 4.657], [9.687, 3.497, 1.309], [9.271, 9.245, 8.432], [9.633, 1.886, 10.213], [0.28, 6.6, 7.22], [7.2, 1.118, 8.869], [1.936, 11.084, 1.407], [1.122, 2.211, 3.352], [0.524, 7.748, 9.536], [7.654, 4.869, 0.002], [1.818, 3.917, 1.78], [8.914, 4.487, 4.25], [8.073, 0.229, 6.605], [6.138, 4.325, 5.28], [4.952, 4.25, 0.934], [8.177, 2.583, 6.021], [1.138, 4.447, 5.437], [6.086, 6.785, 0.403], [7.538, 7.126, 4.732], [3.455, 1.781, 1.521], [7.032, 8.925, 7.328], [10.832, 1.177, 1.555], [5.425, 6.56, 6.873], [8.365, 8.23, 10.877], [10.154, 5.406, 10.101], [3.981, 7.084, 9.446], [4.541, 10.89, 8.687], [10.198, 8.986, 5.911], [1.977, 8.191, 5.056], [1.642, 5.606, 10.792], [5.531, 0.644, 1.84], [1.356, 8.068, 1.748], [5.943, 8.717, 9.549], [2.189, 5.716, 3.378], [8.434, 10.979, 0.933], [1.242, 2.322, 10.623], [0.388, 4.033, 8.284], [10.407, 1.392, 7.901], [9.74, 8.687, 2.071], [4.015, 3.569, 3.693], [4.985, 8.092, 4.697], [2.77, 2.606, 5.524], [3.862, 4.414, 6.684], [10.991, 10.058, 10.99], [4.807, 2.053, 10.34], [1.808, 2.013, 7.777], [10.986, 0.953, 5.474], [6.546, 8.854, 2.078], [7.234, 2.257, 0.467], [8.949, 1.72, 3.333], [5.13, 2.104, 7.102], [4.15, 9.596, 0.456], [2.412, 5.356, 8.233], [5.169, 10.413, 6.074], [6.802, 3.589, 2.609], [3.651, 8.608, 7.111], [3.501, 6.879, 1.067], [7.867, 6.455, 8.628], [0.191, 10.424, 3.341], [8.391, 3.586, 8.428], [2.465, 10.822, 5.847], [0.784, 10.254, 7.995], [8.245, 6.059, 2.102], [10.942, 5.977, 1.633], [5.598, 6.044, 3.208], [5.582, 4.636, 9.018], [10.578, 6.71, 4.316]], "Ta": [[9.015, 1.596, 0.799], [1.734, 6.147, 1.563], [6.326, 5.317, 1.706], [4.639, 7.806, 11.072], [0.261, 7.604, 5.679], [0.664, 5.949, 9.212], [9.458, 5.2, 0.746], [5.417, 2.385, 0.912], [5.165, 9.432, 7.799], [8.533, 1.851, 7.76], [1.056, 0.515, 6.802], [1.94, 3.817, 6.995], [3.846, 10.896, 1.784], [7.837, 3.023, 4.2], [1.493, 1.99, 1.288], [0.223, 9.566, 1.669], [3.507, 9.295, 5.229], [4.78, 2.979, 5.485], [7.81, 8.203, 9.135], [2.165, 3.816, 3.806], [4.4, 5.715, 8.138]]}}, "run_times": ["melt and quench on the learned potential PET-MAD-S 1.6 (with VASP's single points, to correct its pressure), 6 runs (100 to 101 atoms): 7,829 to 10,458 s each on 4 vCPUs (AMD EPYC).", "r²SCAN+rVV10 relaxation in VASP, 6 runs (100 to 101 atoms): 872 to 2,068 s each on 16 vCPUs (AMD EPYC, Intel Xeon).", "r²SCAN response to a field in VASP, 4 runs (100 to 101 atoms): 1,751 to 4,038 s each on 16 vCPUs (AMD EPYC).", "r²SCAN+rVV10 force constants in VASP, 4 runs (100 to 101 atoms): 1,141 to 1,394 s each on 16 vCPUs (AMD EPYC, Intel Xeon).", "r²SCAN+rVV10 elastic constants in VASP, 6 runs (100 to 101 atoms): 1,912 to 2,675 s each on 16 vCPUs (AMD EPYC, Intel Xeon).", "HSE06 levels in VASP, 4 runs (100 to 101 atoms): 258 to 466 s each on 16 vCPUs (AMD EPYC, Intel Xeon).", "r²SCAN optical spectrum in VASP, 4 runs (100 to 101 atoms): 612 to 1,150 s each on 16 vCPUs (AMD EPYC, Intel Xeon).", "r²SCAN response to a field in VASP (again, by damped steps, as the Born charges had missed their sum rule) (101 atoms): 5,116 s on 16 vCPUs (AMD EPYC)."]}